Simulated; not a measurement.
{"formula": "ScInAl2", "space_group": "P4/mmm", "property": "orbital make-up of the electronic states", "method": {"name": "r²SCAN, with Löwdin's projections of the states", "program": "our DFT code", "known_error": "In our tests on 61 crystals, our DFT code and VASP agreed within 0.05 eV on a centre and 1 point on a share nine times in ten, but another choice of orbitals often changes a share by 10 to 60% of itself, and typically moves a centre by 0.1 eV, or by 0.3 for an early metal's d and 0.7 for a metal's p."}, "notes": ["Our DFT code projects the states on free atoms' orbitals, made orthogonal by Löwdin's method, and our own script averages over energy, so counts and shares are approximate.", "A shell's centre is the mean energy of the middle 80% of its filled states, over all its element's atoms, and its marks are the means around their 10% and 90% points. Its count includes its share of the bonds, so a formally empty shell has one too.", "Energies are from the Fermi level, and states are counted down to −17 eV. A shell may have gaps between its marks, so its centre is a mean and needn't be a level. Weight in a distant band can pull a mark far out, and the centre too.", "Densities of states are of both spins, and are converged to about 5%, except beside narrow peaks and in dips. Those at the Fermi level are averaged over about 0.1 eV, so beside a steep edge they take in its tail.", "The rest of the states lies in shells that aren't named, such as most elements' outer s, or in no orbital, as between the atoms. Most metals' empty p shells aren't projected on, so their neighbours' counts and shares take in part of that weight.", "The d shell of Sc is wide enough to take in part of the neighbours' states, so its weight in the filled states and at the Fermi level can be too high.", "These states are calculated without spin–orbit coupling, which would split In 5p."], "structure": {"cell": {"a": 4.233, "c": 4.194}, "sites": [["Sc", "1a", 0, 0, 0], ["In", "1c", 0.5, 0.5, 0], ["Al", "2e", 0, 0.5, 0.5]], "relaxed_in": "r²SCAN", "starting_structure": "a calculated one from the Alexandria database"}, "values": {"filled_shells": {"Sc 3d": {"electrons_per_atom": 2.2, "centre_eV": -2.06, "lower_mark_eV": -5.3, "upper_mark_eV": -0.4}, "In 5s": {"electrons_per_atom": 1.0, "centre_eV": -6.44, "lower_mark_eV": -9.5, "upper_mark_eV": -2.5}, "In 5p": {"electrons_per_atom": 2.2, "centre_eV": -3.81, "lower_mark_eV": -7.8, "upper_mark_eV": -1.1}, "Al 3p": {"electrons_per_atom": 2.1, "centre_eV": -3.67, "lower_mark_eV": -8.0, "upper_mark_eV": -1.0}}, "states_at_the_fermi_level_per_eV_per_atom": 0.33, "mean_states_per_eV_per_atom_in_ranges_from_the_fermi_level": {"−1.5 to 0 eV": 0.35, "−0.3 to 0 eV": 0.33, "0 to 0.3 eV": 0.33, "0 to 1.5 eV": 0.48}, "shares_at_the_fermi_level_percent": {"Sc 3d": 43, "Al 3p": 28, "In 5p": 13, "In 5s": 3, "the rest": 13}, "states_at_the_fermi_level_per_eV_per_atom_of_its_element": {"Sc 3d": 0.57, "In 5s": 0.038, "In 5p": 0.17, "Al 3p": 0.18}}, "ground_state": {"method": "r²SCAN", "program": "our DFT code", "energy_above_hull_meV_per_atom": 55, "magnetic_order": "none"}, "notes_on_the_results": {"notes": ["Within 1.5 eV of the Fermi level the density of states, per eV and atom and averaged over about 0.1 eV, is highest (0.73) at +0.90 eV. Within 1.5 eV of the Fermi level it is lowest (0.30) at −0.80 eV."]}, "run_times": {"this_property": ["Our DFT code, r²SCAN single point with density of states (4 atoms, 9×9×9 k-mesh, 16×16×16 k-mesh for the density of states): 18 s on 4 vCPUs (Intel Xeon)."]}}